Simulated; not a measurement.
{"formula": "BiMgRh2O6", "space_group": "R3", "property": "relaxed structure and formation energy", "method": {"name": "r²SCAN", "program": "dft", "known_error": "On oxides and halides in our tests, it missed measured formation enthalpies by 0.07 eV per atom and volumes by 1% on average. Its competing phases and elements may have used any of our builds. Put on one zero, their energies agreed within 0.13 meV per atom in nine of ten, but about one magnetic run in fifty ended in another state."}, "notes": ["A learned potential took the relaxation's first steps, and DFT finished it. No distortion of lower symmetry was looked for, except any that an order of spins or orbitals brings, so the crystal may be unstable against one.", "The values with spin–orbit coupling rest on a further run, with no atom moved and the spins started along c. All the others leave it out. In our tests on four compounds of Pb, formation energies lay 0.12 eV per atom below measured enthalpies on average without the coupling, and 0.03 below with it.", "The hull is built from a list of measured and predicted phases of these elements, in the same method. Most of those were relaxed by a learned potential and then loosely by DFT, which in a few left the potential's cell as it was.", "In our tests the cohesive energies of 22 transition metals missed by 0.4 eV per atom on average, and a compound carries its elements' errors in proportion.", "Without spin–orbit coupling, which lowers free atoms of Tl, Pb, Bi and Po, the cohesive energy is too high.", "The states at the Fermi level are averaged over about 0.1 eV.", "A label such as Rh1 counts that element's sites, in the structure's order.", "The formation energy is relative to rhombohedral Bi, hcp Mg, fcc Rh and O₂ molecules.", "Our list of phases has no other structure of this formula, so none was compared.", "Without a U, r²SCAN can turn an insulating oxide or halide with moments into a metal.", "r²SCAN can give a metal moments that are too large, or that the real one lacks, and can choose the wrong order."], "caution": "Some of these results are doubtful; see the notes after them.", "values": {"formation_energy_eV_per_atom": -1.357, "energy_above_hull_meV_per_atom": 91, "cohesive_energy_eV_per_atom": 4.55, "band_gap_eV": 0.0, "states_at_fermi_level_per_eV_per_atom": 0.43, "unenhanced_sommerfeld_coefficient_mJ_per_K2_per_mol_of_atoms": 1.01, "density_g_per_cm3": 7.78, "volume_Å3_per_atom": 11.42, "magnetic_order": "ferromagnetic", "kind_of_order_is_decided_in_this_method": false, "net_moment_μB_per_formula_unit": 0.59, "formation_energy_with_spin_orbit_eV_per_atom": -1.312, "band_gap_with_spin_orbit_eV": 0.0, "states_at_fermi_level_with_spin_orbit_per_eV_per_atom": 0.43, "dimensions_of_bonding": 3, "is_polar": true, "nearest_neighbours_Å": {"Rh–O": 2.02, "Mg–O": 2.11, "Bi–O": 2.23}, "neighbours": {"Bi": "6 O (3 at 2.23 and 3 at 2.36 Å)", "Mg": "6 O (3 at 2.11 and 3 at 2.15 Å) [MgO₆ octahedron, angles 76 to 109°]", "Rh1": "6 O (3 at 2.04 and 3 at 2.05 Å) [RhO₆ octahedron, angles 81 to 100°]", "Rh2": "6 O (3 at 2.02 and 3 at 2.05 Å) [RhO₆ octahedron, angles 82 to 99°]", "O1": "2 Rh at 2.05 Å, 1 Mg at 2.11 Å and 1 Bi at 2.36 Å", "O2": "2 Rh at 2.02 and 2.04 Å, 1 Mg at 2.15 Å and 1 Bi at 2.23 Å"}, "shortest_distances_of_other_pairs_Å": {"Mg–Rh": 2.86, "Bi–Rh": 3.0, "Bi–Mg": 3.75, "Rh–Rh": 3.82}, "lowest_mixture_of_other_formulas": [{"formula": "BiRh2O5", "space_group": "Pnma", "share_of_atoms": 0.8, "formation_energy_eV_per_atom": -1.067, "structure_is_by_analogy": true}, {"formula": "MgO", "space_group": "Fm-3m", "share_of_atoms": 0.2, "formation_energy_eV_per_atom": -2.973, "structure_is_from": "the Materials Project"}], "energy_above_that_mixture_meV_per_atom": 91}, "structure": {"cell": {"a": 5.4, "c": 13.568}, "sites": [["Bi", "3a", 0, 0, 0], ["Mg", "3a", 0, 0, 0.4866], ["Rh", "3a", 0, 0, 0.2756], ["Rh", "3a", 0, 0, 0.7792], ["O", "9b", 0.0218, 0.7125, 0.8727], ["O", "9b", 0.0289, 0.4127, 0.042]], "relaxed_in": "r²SCAN", "before_relaxation": {"source": "a calculated one from the Alexandria database", "space_group": "R3", "cell": {"a": 5.461, "c": 13.829}, "sites": [["Bi", "3a", 0, 0, 0], ["Mg", "3a", 0, 0, 0.4885], ["Rh", "3a", 0, 0, 0.2783], ["Rh", "3a", 0, 0, 0.7816], ["O", "9b", 0.0202, 0.7106, 0.8755], ["O", "9b", 0.0301, 0.4116, 0.0458]]}}, "notes_on_the_results": {"notes": ["Through its 6 O, Bi shares a face with 1 Rh, edges with 3 Rh, and corners with 6 Mg and 3 Rh. Through its 6 O, Mg shares a face with 1 Rh, edges with 3 Rh, and corners with 6 Bi and 3 Rh. Through its 6 O, Rh1 shares a face with 1 Mg, edges with 3 Bi, and corners with 3 Mg and 6 Rh (Rh–O–Rh 137 to 146°). Through its 6 O, Rh2 shares a face with 1 Bi, edges with 3 Mg, and corners with 3 Bi and 6 Rh (Rh–O–Rh 137 to 146°).", "The magnetic order is undecided, since the lowest states are too close to rank with confidence."]}, "run_times": {"relaxation_and_ground_state": ["The learned potential PET-MAD, first guess at the structure, which DFT may not use (10 atoms): 18 s on 4 vCPUs (Intel Xeon).", "r²SCAN single point, 5 runs (10 atoms): from 7 s (6×6×6 k-mesh, light settings) to 37 s (9×9×9 k-mesh) on 4 vCPUs, summing to 80 s.", "r²SCAN single point, 5 runs (spin-polarised): from 7 s (20 atoms, 108 k-points, light settings) to 19 s (10 atoms, 9×9×9 k-mesh) on 16 vCPUs, summing to 66 s.", "r²SCAN relaxation (10 atoms, 7×7×7 k-mesh, spin-polarised, 5 steps): 13 s on 16 vCPUs (AMD EPYC).", "r²SCAN single point with band energies, 3 runs (10 atoms, 9×9×9 k-mesh, spin-polarised): from 12 s (bands at 15 k-points) to 27 s (bands at 294 k-points) on 16 vCPUs (AMD EPYC), summing to 55 s.", "r²SCAN single point with density of states (10 atoms, 196 k-points, 1,568-point k-mesh for the density of states, spin-polarised): 18 s on 16 vCPUs (AMD EPYC).", "r²SCAN+SOC single point with density of states (10 atoms, 196 k-points, 1,568-point k-mesh for the density of states): 40 s on 16 vCPUs (AMD EPYC).", "Together these used 58 vCPU-minutes."]}}